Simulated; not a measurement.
{"formula": "Cr5Se8", "space_group": "P-3m1", "property": "electric field gradients and quadrupole couplings", "method": {"name": "r²SCAN", "program": "dft", "known_error": "In our tests on 74 crystals, none a known magnet or with a U, 83 quadrupole couplings lay typically 10% from the measured ones, but small ones can be far off, and in four salts with nearly degenerate d orbitals Fe's Mössbauer splittings were mostly 1.6 to 3 times too large."}, "notes": ["The gradients are for atoms at rest. Vzz is the tensor's principal value of largest size. A coupling is the size of eQVzz/h, for the isotope's tabulated quadrupole moment Q (Stone, IAEA, INDC(NDS)-0833, 2021). A site's number counts its element's sites in the structure's order.", "The gradients are those of the magnetic state, whose order, uneven filling of the orbitals or slight distortion can give a site a gradient or an asymmetry that the structure's symmetry forbids. Where it makes a site's atoms differ, the largest is given. An NQR line leaves out the hyperfine field of that order, which would split it.", "The remaining notes are on the crystal's structure and ground state.", "A non-collinear magnetic order, of which none was calculated, may be lower.", "Without a U, r²SCAN can turn an insulating sulfide or selenide with moments into a metal, as r²SCAN did GaV₄S₈ in our tests, though most such metals had no gap in HSE06 either.", "r²SCAN can give a metal moments that are too large, or that the real one lacks, and can choose the wrong order.", "r²SCAN's large moments on Cr made several metals' volumes over 5% too large in our tests."], "caution": "Some of these results are doubtful; see the notes after them.", "values": {"sites": {"Cr1": {"Vzz_1e21_V_per_m2": 0.15, "asymmetry": 0.0, "Vzz_axis": "along c", "isotope": "53Cr", "quadrupole_coupling_size_MHz": 0.543, "highest_NQR_line_MHz": 0.272}, "Cr2": {"Vzz_1e21_V_per_m2": -1.3, "asymmetry": 0.0, "Vzz_axis": "along c", "isotope": "53Cr", "quadrupole_coupling_size_MHz": 4.72, "highest_NQR_line_MHz": 2.36}, "Cr3": {"Vzz_1e21_V_per_m2": -3.42, "asymmetry": 0.24, "Vzz_axis": "towards a neighbouring Se", "isotope": "53Cr", "quadrupole_coupling_size_MHz": 12.4, "highest_NQR_line_MHz": 6.26}, "Se1": {"Vzz_1e21_V_per_m2": null}, "Se2": {"Vzz_1e21_V_per_m2": 8.94, "asymmetry": 0.16}}}, "structure": {"cell": {"a": 7.287, "c": 5.727}, "sites": [["Cr", "1a", 0, 0, 0], ["Cr", "1b", 0, 0, 0.5], ["Cr", "3e", 0.5, 0, 0], ["Se", "2d", "1/3", "2/3", 0.2325], ["Se", "6i", 0.1663, 0.8337, 0.7518]], "relaxed_in": "r²SCAN", "starting_structure": "a guess, made by putting other elements into another crystal's structure, and relaxing or resizing it with learned potentials"}, "ground_state": {"method": "r²SCAN", "program": "dft", "energy_above_hull_meV_per_atom": 23, "magnetic_order": "ferrimagnetic"}, "notes_on_the_results": {"notes": ["In 10²¹ V/m², Vzz comes out as −0.51 (asymmetry 0.00) at Se1. That isn't given as a value, since it changes much with the k-points.", "By Löwdin's projections, Cr1's d orbitals hold 4.82 electrons, and dxy + dx²−y² − (dxz + dyz)/2 − dz² is +0.01, with z along the axis of Vzz; Cr2's d orbitals hold 4.79 electrons, and dxy + dx²−y² − (dxz + dyz)/2 − dz² is −0.08, with z along the axis of Vzz; Cr3's d orbitals hold 4.76 electrons, and dxy + dx²−y² − (dxz + dyz)/2 − dz² is −0.08, with z along the axis of Vzz. These counts move charge from anions to cations, so they compare only between sites with like neighbours, and to about 0.03 electron. A positive imbalance makes Vzz more positive, but uneven p orbitals, which aren't counted, often outweigh it.", "At Se2, a coarser mesh of k-points may change the gradient by up to a quarter, or by 0.04 × 10²¹ V/m² where it is small.", "The remaining notes are on the crystal's structure and ground state.", "Another structure of this formula, one from the Materials Project in space group C2/m, lies 18 meV per atom below the crystal.", "Against the structure on which the magnetic orders were first compared, the lowest one's relaxation strains the crystal by up to 3.7%."]}, "run_times": {"this_property": ["r²SCAN single point with electric field gradients, 2 runs (13 atoms, spin-polarised): 50 s (432 k-points) and 69 s (825 k-points) on 16 vCPUs (Intel Xeon).", "r²SCAN single point (13 atoms, 432 k-points, spin-polarised): 24 s on 16 vCPUs (AMD EPYC).", "Together these used 38 vCPU-minutes."]}}